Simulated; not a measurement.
{"formula": "EuPtBr6", "space_group": "C2/c", "property": "magnetic ordering temperature, exchange couplings and magnons", "method": {"name": "r²SCAN+U (U = 5.4 eV on Eu) linear response, with a classical Monte Carlo", "program": "The DFT code and UppASD 6.0.2"}, "notes": ["These values belong to the calculated collinear order, which may well not be the real one, and another order would have others.", "The spins are turned slightly, with all the electrons free to relax, and the energy is mapped on E = −Σ J e·e over pairs of unit vectors, so a positive J favours parallel spins.", "The model leaves out anisotropy, which can hold a collinear order against a small gain.", "The Curie–Weiss temperature is much rougher than an ordering temperature, and can have the wrong sign where couplings compete.", "A coupling's neighbours are the number of such pairs that an atom of its first site has, on average.", "The values leave out spin–orbit coupling.", "The remaining notes are on the crystal's structure and ground state.", "r²SCAN can make the volume of a compound of divalent Eu 5% too small.", "Going by its formulas, the lowest mixture of competing phases holds more trivalent Eu than the crystal does. r²SCAN binds that ion too weakly, and so puts the crystal too low against that mixture, by up to about 40 meV per atom."], "caution": "Some of these results are doubtful; see the notes after them.", "values": {"curie_temperature_K": null, "mean_field_temperature_K": null, "curie_weiss_temperature_K": 0.5, "model_keeps_the_order": false, "magnon_bandwidth_meV": null, "mean_spins_with_what_they_induce_μB": {"Eu": 7.0}, "chief_couplings": [{"pair": "Eu–Eu", "distance_Å": 5.39, "neighbours": 2, "J_meV": 0.12}, {"pair": "Eu–Eu", "distance_Å": 7.93, "neighbours": 2, "J_meV": -0.01}, {"pair": "Eu–Eu", "distance_Å": 9.62, "neighbours": 2, "J_meV": -0.03}]}, "structure": {"cell": {"a": 9.853, "b": 8.664, "c": 10.705, "beta": 86.2}, "sites": [["Eu", "4e", 0, 0.0389, 0.25], ["Pt", "4c", 0.25, 0.25, 0], ["Br", "8f", 0.0176, 0.3234, 0.0819], ["Br", "8f", 0.184, 0.2737, 0.7797], ["Br", "8f", 0.1817, 0.0273, 0.5018]], "relaxed_in": "r²SCAN+rVV10", "starting_structure": "a guess, made by putting other elements into another crystal's structure, and relaxing or resizing it with learned potentials"}, "ground_state": {"method": "r²SCAN+rVV10", "program": "dft", "energy_above_hull_meV_per_atom": 0, "magnetic_order": "ferromagnetic", "kind_of_order_is_decided_in_this_method": false}, "notes_on_the_results": {"notes": ["Europium's couplings are weak, so they can be sensitive to the PAW data, to the U, and to the orbitals on which that acts, which here are orthogonalised pseudo-atomic ones.", "In this calculation it is an insulator.", "All of one atom's couplings add up to: Eu +0.13 meV. The model fades them out between 7 and 14 Å, and each sum is of the faded ones, though the chief couplings are given whole. Couplings that aren't listed change these sums markedly.", "Cooled in UppASD, the model ends in a spiral with a period of about 13 Å, 0.09 meV per spin below this order. That gain is 58.1% of the cooled state's energy. In that state the Eu–Eu pairs at 6.56 Å that are parallel in this order have a mean cosine of −0.50, and the Eu–Eu pairs at 9.62 Å that are parallel in this order have a mean cosine of −0.58.", "In a classical Monte Carlo (UppASD) the cooled state orders at 0.52 K, against 1.2 K in mean field. Since that state isn't the collinear order that was calculated, neither of its temperatures is given as a value. Couplings from small turns may not hold so far from the calculated order, so they suggest only that turning some spins would lower it.", "The response is on a k-mesh of 48 points, with a smearing of 0.05 eV.", "The remaining notes are on the crystal's structure and ground state.", "The crystal's relaxation moved far from the starting structure.", "The magnetic order is undecided, since the lowest states are too close to rank with confidence.", "r²SCAN puts europium's filled 4f states too high, which often closes a gap, and then makes its magnetic order unreliable. In that functional the crystal's electrons nearly fill whole bands, so the real one may well be a semiconductor.", "r²SCAN+rVV10 can choose the wrong magnetic order in a metal."]}, "run_times": {"this_property": ["r²SCAN+U single point (16 atoms, 32 k-points, spin-polarised, light settings): 33 s on 4 vCPUs (Intel Xeon).", "r²SCAN+U single point with exchange couplings (16 atoms, 48 k-points, spin-polarised): 8.8 min on 8 vCPUs (Intel Xeon).", "UppASD, classical Heisenberg Monte Carlo temperature scan with the model's ground state (2 spins and 50 couplings per cell, supercells of some thousands of spins): 96 s on 2 vCPUs (AMD EPYC).", "Together these used 76 vCPU-minutes."]}}